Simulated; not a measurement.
{"formula": "BaZnCl4", "space_group": "Pbcn", "property": "surface energy and band edges", "of": {"face": "(0 1 1)", "termination": "Cl, with BaZnCl at 0.46 Å beneath it as cut"}, "method": {"name": "r²SCAN+rVV10 on a slab", "program": "dft"}, "notes": ["The cut breaks 7.4 Ba–Cl (3.14 to 3.17 Å) and 1.8 Zn–Cl (2.28 Å) bonds per nm², for the two new faces together.", "The slab is bare and stoichiometric. A learned potential (PET-OMat) chose its cut and starting positions, from which r²SCAN+rVV10 relaxed it.", "The remaining notes are on the crystal's structure and ground state.", "The gap of a halide in r²SCAN+rVV10 is typically 25 to 35% too narrow, by our tests."], "caution": "Some of these results are doubtful; see the notes after them.", "structure": {"cell": {"a": 6.487, "b": 15.28, "c": 6.755}, "sites": [["Ba", "4c", 0, 0.1291, 0.25], ["Zn", "4c", 0, 0.3897, 0.25], ["Cl", "8d", 0.1425, 0.299, 0.0189], ["Cl", "8d", 0.2458, 0.037, 0.9071]], "relaxed_in": "r²SCAN+rVV10", "starting_structure": "a measured one from the Crystallography Open Database", "slab": {"atoms": 48, "thickness_A": 12.4, "surface_cell": {"a": 6.49, "b": 16.71, "gamma": 90.0}}}, "values": {"surface_energy_J_per_m2": null, "ionisation_energy_eV": null, "electron_affinity_eV": null}, "ground_state": {"method": "r²SCAN+rVV10", "program": "dft", "energy_above_hull_meV_per_atom": 0, "magnetic_order": "none"}, "notes_on_the_results": {"notes": ["More than 3.5 Å below the face, neighbouring atoms move 1.1 Å against each other as the slab relaxes, so it may no longer be a piece of this crystal. So its figures are unreliable, and none is given as a value."], "on_the_method": {"known_error": "None applies, since it gives no value."}}, "run_times": {"this_property": ["The learned potential PET-OMat, first guess at the structure, which DFT may not use (24 atoms): 11 s on 4 vCPUs (Intel Xeon).", "The learned potential PET-OMat, screening and relaxations of candidate slabs, 3 runs (at most 128 atoms): from 45 s (1 face) to 7.5 min (14 faces) on 16 vCPUs, summing to 9.8 min.", "r²SCAN+rVV10 relaxation in a fixed cell, 9 runs (cell with vacuum): from 12 s (24 atoms, 9 k-points, 6 steps) to 70 s (72 atoms, 6 k-points, 5 steps) on 16 vCPUs, summing to 5.5 min.", "r²SCAN+rVV10 single point, 9 runs (cell with vacuum): from 9 s (24 atoms, 12 k-points) to 59 s (72 atoms, 8 k-points) on 16 vCPUs (AMD EPYC), summing to 3.8 min.", "r²SCAN+rVV10 single point, 6 runs (24 atoms): from 17 s (4 k-points, cell with vacuum) to 29 s (12 k-points, cell with vacuum) on 4 vCPUs, summing to 2.3 min.", "r²SCAN+rVV10 single point with band energies, 4 runs (cell with vacuum): from 40 s (48 atoms, 12 k-points, bands at 16 k-points) to 2.0 min (72 atoms, 8 k-points, bands at 14 k-points) on 16 vCPUs (AMD EPYC), summing to 5.4 min.", "r²SCAN+rVV10 single point with band energies, 2 runs (24 atoms, bands at 1 k-point): 24 s (8 k-points) and 27 s (12 k-points) on 4 vCPUs (Intel Xeon).", "HSE06 single point, 4 runs: from 16 s (24 atoms, 8 k-points) to 49 s (48 atoms, 2 k-points, cell with vacuum) on 16 vCPUs, summing to 2.2 min.", "Together these used 7.4 vCPU-hours.", "These runs were for 5 cuts of its faces together."]}}